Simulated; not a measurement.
{"formula": "La4GaSe3", "space_group": "Pm-3m", "property": "relaxed structure and formation energy", "method": {"name": "r²SCAN+rVV10", "program": "dft", "known_error": "On compounds with a large volume per atom in our tests, it missed measured formation enthalpies by 0.06 eV per atom and volumes by 1.7% on average. Its competing phases and elements may have used any of our builds. Put on one zero, their energies agreed within 0.13 meV per atom in nine of ten, but about one magnetic run in fifty ended in another state."}, "notes": ["A learned potential took the relaxation's first steps, and DFT finished it. No distortion of lower symmetry was looked for, except any that an order of spins or orbitals brings, so the crystal may be unstable against one.", "The hull is built from a list of measured and predicted phases of these elements, in the same method. Most of those were relaxed by a learned potential and then loosely by DFT, which in a few left the potential's cell as it was.", "The states at the Fermi level are averaged over about 0.1 eV.", "A label such as La1 counts that element's sites, in the structure's order.", "The formation energy is relative to double hcp La, α-Ga and trigonal Se.", "Our list of phases has no other structure of this formula, so none was compared."], "values": {"formation_energy_eV_per_atom": -1.908, "energy_above_hull_meV_per_atom": 0, "cohesive_energy_eV_per_atom": 5.41, "band_gap_eV": 0.0, "states_at_fermi_level_per_eV_per_atom": 0.29, "unenhanced_sommerfeld_coefficient_mJ_per_K2_per_mol_of_atoms": 0.67, "density_g_per_cm3": 6.23, "volume_Å3_per_atom": 28.74, "magnetic_order": "none", "dimensions_of_bonding": 3, "is_polar": false, "nearest_neighbours_Å": {"La–Ga": 3.06, "La–Se": 3.06}, "neighbours": {"La1": "6 Se at 3.06 Å [LaSe₆ octahedron]", "La2": "2 Ga at 3.06 Å and 4 Se at 3.06 Å", "Ga": "6 La at 3.06 Å [octahedron]", "Se": "6 La at 3.06 Å"}, "lowest_mixture_of_other_formulas": [{"formula": "La5GaSe4", "space_group": "I4/m", "share_of_atoms": 0.917, "formation_energy_eV_per_atom": -1.975, "structure_is_from": "Alexandria"}, {"formula": "La3Ga2", "space_group": "C2/c", "share_of_atoms": 0.042, "formation_energy_eV_per_atom": -0.59, "structure_is_by_analogy": true}, {"formula": "La2Ga2Se", "space_group": "R-3m", "share_of_atoms": 0.042, "formation_energy_eV_per_atom": -1.447, "structure_is_from": "Alexandria"}], "energy_above_that_mixture_meV_per_atom": -12}, "structure": {"cell": {"a": 6.127}, "sites": [["La", "1a", 0, 0, 0], ["La", "3c", 0, 0.5, 0.5], ["Ga", "1b", 0.5, 0.5, 0.5], ["Se", "3d", 0.5, 0, 0]], "relaxed_in": "r²SCAN+rVV10", "before_relaxation": {"source": "a calculated one from the Alexandria database", "space_group": "Pm-3m", "cell": {"a": 6.147}, "sites": [["La", "1a", 0, 0, 0], ["La", "3c", 0, 0.5, 0.5], ["Ga", "1b", 0.5, 0.5, 0.5], ["Se", "3d", 0.5, 0, 0]]}}, "notes_on_the_results": {"notes": ["Through its 6 Se, La1 shares edges with 12 La, and corners with 6 La (La–Se–La 180°). Through its 4 Se, La2 shares edges with 4 La, and corners with 12 La (La–Se–La 90 to 180°). That count leaves out Ga.", "The relaxed crystal is itself among the listed phases, one from Alexandria.", "No lower state came from starting with parallel spins."]}, "run_times": {"relaxation_and_ground_state": ["The learned potential PET-MAD, first guess at the structure, which DFT may not use (8 atoms): 20 s on 4 vCPUs (AMD EPYC).", "r²SCAN+rVV10 single point, 5 runs (8 atoms): from 5 s (128 k-points, light settings) to 19 s (128 k-points, spin-polarised, light settings) on 4 vCPUs, summing to 44 s.", "r²SCAN+rVV10 relaxation (8 atoms, 256 k-points, 4 steps): 3 s on one H100 GPU.", "r²SCAN+rVV10 single point with band energies (8 atoms, 256 k-points, bands at 72 k-points): 28 s on 4 vCPUs (Intel Xeon Platinum 8124M).", "Together these used 6.1 vCPU-minutes and 3 s of an H100."]}}